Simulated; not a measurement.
{"formula": "CaPdGa4", "space_group": "Cmcm", "property": "relaxed structure and formation energy", "method": {"name": "r²SCAN", "program": "dft", "known_error": "On alloys and other crystals with few anions or none in our tests, it missed measured formation enthalpies by 0.05 eV per atom and volumes by 1.5% on average. Its competing phases and elements may have used any of our builds. Put on one zero, their energies agreed within 0.13 meV per atom in nine of ten, but about one magnetic run in fifty ended in another state."}, "notes": ["A learned potential took the relaxation's first steps, and DFT finished it. No distortion of lower symmetry was looked for, except any that an order of spins or orbitals brings, so the crystal may be unstable against one.", "The hull is built from a list of measured and predicted phases of these elements, in the same method. Most of those were relaxed by a learned potential and then loosely by DFT, which in a few left the potential's cell as it was.", "In our tests the cohesive energies of 22 transition metals missed by 0.4 eV per atom on average, and a compound carries its elements' errors in proportion.", "The states at the Fermi level are averaged over about 0.1 eV.", "A label such as Ga1 counts that element's sites, in the structure's order.", "The formation energy is relative to fcc Ca, fcc Pd (ferromagnetic in r²SCAN, unlike the real metal; the moments lower that metal by about 10 meV per Pd atom) and α-Ga.", "Our list of phases has no other structure of this formula, so none was compared."], "structure": {"cell": {"a": 4.244, "b": 15.487, "c": 6.726}, "sites": [["Ca", "4c", 0, 0.3744, 0.25], ["Pd", "4c", 0, 0.722, 0.25], ["Ga", "4a", 0, 0, 0], ["Ga", "4c", 0, 0.5625, 0.25], ["Ga", "8f", 0, 0.1775, 0.0522]], "relaxed_in": "r²SCAN", "before_relaxation": {"source": "a calculated one from the Alexandria database", "space_group": "Cmcm", "cell": {"a": 4.339, "b": 15.696, "c": 6.685}, "sites": [["Ca", "4c", 0, 0.3736, 0.25], ["Pd", "4c", 0, 0.7208, 0.25], ["Ga", "4a", 0, 0, 0], ["Ga", "4c", 0, 0.5612, 0.25], ["Ga", "8f", 0, 0.1771, 0.0501]]}}, "values": {"formation_energy_eV_per_atom": -0.519, "energy_above_hull_meV_per_atom": 45, "cohesive_energy_eV_per_atom": 3.44, "band_gap_eV": 0.0, "states_at_fermi_level_per_eV_per_atom": 0.3, "unenhanced_sommerfeld_coefficient_mJ_per_K2_per_mol_of_atoms": 0.71, "density_g_per_cm3": 6.39, "volume_Å3_per_atom": 18.42, "magnetic_order": "none", "dimensions_of_bonding": 3, "is_polar": false, "nearest_neighbours_Å": {"Pd–Ga": 2.47, "Ga–Ga": 2.66, "Ca–Ga": 2.91}, "neighbours": {"Ca": "13 Ga at 2.91 to 3.50 Å and 2 Pd at 3.17 Å", "Pd": "7 Ga (1 at 2.47, 2 at 2.56 and 4 at 2.60 Å) and 2 Ca at 3.17 Å", "Ga1": "6 Ga (2 at 2.77 and 4 at 2.88 Å) and 4 Ca at 3.33 Å", "Ga2": "1 Pd at 2.47 Å, 8 Ga (4 at 2.88 and 4 at 3.07 Å) and 3 Ca (1 at 2.91 and 2 at 3.50 Å)", "Ga3": "3 Pd (1 at 2.56 and 2 at 2.60 Å), 6 Ga at 2.66 to 3.17 Å and 3 Ca (2 at 3.05 and 1 at 3.33 Å)"}, "lowest_mixture_of_other_formulas": [{"formula": "CaPdGa3", "space_group": "Cmcm", "share_of_atoms": 0.357, "formation_energy_eV_per_atom": -0.653, "structure_is_by_analogy": true}, {"formula": "Ca2Pd3Ga9", "space_group": "C2/c", "share_of_atoms": 0.333, "formation_energy_eV_per_atom": -0.581, "structure_is_from": "Alexandria"}, {"formula": "Ca2PdGa10", "space_group": "I4/mmm", "share_of_atoms": 0.309, "formation_energy_eV_per_atom": -0.443, "structure_is_by_analogy": true}], "energy_above_that_mixture_meV_per_atom": 45}, "notes_on_the_results": {"notes": ["The relaxed crystal is itself among the listed phases, one built by analogy with a form of CaPdIn₄.", "No moments survive from a start with parallel spins."]}, "run_times": {"relaxation_and_ground_state": ["The learned potential PET-MAD, first guess at the structure, which DFT may not use (12 atoms): 11 s on 4 vCPUs (AMD EPYC).", "r²SCAN single point, 4 runs (12 atoms): from 14 s (160 k-points, light settings) to 35 s (384 k-points) on 4 vCPUs (AMD EPYC), summing to 88 s.", "r²SCAN relaxation, 2 runs (12 atoms): 13 s (162 k-points, 5 steps) and 13 s (384 k-points, 4 steps) on 16 vCPUs (AMD EPYC).", "r²SCAN single point with band energies (12 atoms, 216 k-points, bands at 217 k-points): 13 s on 16 vCPUs (AMD EPYC).", "Together these used 17 vCPU-minutes."]}}